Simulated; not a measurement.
{"formula": "Mn5Ir", "space_group": "C2/m", "property": "magnetic ground state among collinear orders", "method": {"name": "r²SCAN", "program": "dft", "known_error": "On metals of V to Ni other than oxides and halides in our tests, it told rightly whether a magnet has a net moment or is an antiferromagnet in 82 of 96, made strong magnets' net moments 14% too large on average, and gave moments to 13 of 22 that have no magnetic order. Its competing phases and elements may have used any of our builds. Put on one zero, their energies agreed within 0.13 meV per atom in nine of ten, but about one magnetic run in fifty ended in another state."}, "notes": ["The moments are spins alone, and a site's is that within a sphere whose radius is about 0.4 of its atom's shortest bond.", "A label such as Mn2 counts that element's sites, in the structure's order.", "The values with spin–orbit coupling rest on a further run, with no atom moved and the spins started along c. All the others leave it out.", "Plain r²SCAN's moments in the antiferromagnetic metals that we tested were about right where the measured ones are large, but 1 to 2 μB too high where those are about 2 μB or less. Plain r²SCAN also gives moments, small or large, to many metals that have no magnetic order.", "r²SCAN's large moments on Mn made several metals' volumes over 5% too large in our tests."], "caution": "Some of these results are doubtful; see the notes after them.", "values": {"magnetic_order": "antiferromagnetic", "kind_of_order_is_decided_in_this_method": true, "net_moment_μB_per_formula_unit": 0.0, "site_moments_μB": {"Mn2": [3.69, -3.69], "Mn3": [3.69, -3.69], "Mn1": [3.8, -3.8], "Ir": [0.17, -0.17]}, "with_spin_orbit": {"sizes_of_spin_moments_μB": {"Mn": {"from": 3.68, "to": 3.8}, "Ir": 0.17}}, "without_it_on_the_same_k_points": {"sizes_of_spin_moments_μB": {"Mn": {"from": 3.69, "to": 3.81}, "Ir": 0.18}}, "list_of_orders": [{"order": "the ground state's order (spins opposed in all of the Mn2–Mn2 pairs at 2.66 Å, all of the Mn1–Mn3 pairs at 2.66 Å, none of the Mn2–Mn3 pairs at 2.67 Å and all of the Mn1–Mn2 pairs at 2.70 Å)", "energy_meV_per_magnetic_atom": -28}, {"order": "spins opposed in all of the Mn2–Mn2 pairs at 2.66 Å, all of the Mn1–Mn3 pairs at 2.66 Å, all of the Mn2–Mn3 pairs at 2.67 Å and none of the Mn1–Mn2 pairs at 2.70 Å", "energy_meV_per_magnetic_atom": -13.4}, {"order": "spins opposed in none of the Mn2–Mn2 pairs at 2.66 Å, all of the Mn1–Mn3 pairs at 2.66 Å, all of the Mn2–Mn3 pairs at 2.67 Å and none of the Mn1–Mn2 pairs at 2.70 Å", "energy_meV_per_magnetic_atom": -13.1}, {"order": "spins opposed in all of the Mn2–Mn2 pairs at 2.66 Å, all of the Mn1–Mn3 pairs at 2.66 Å, 1/3 of the Mn2–Mn3 pairs at 2.67 Å and all of the Mn1–Mn2 pairs at 2.70 Å", "energy_meV_per_magnetic_atom": 0}]}, "structure": {"cell": {"a": 8.728, "b": 3.714, "c": 5.528, "beta": 108.11}, "sites": [["Mn", "2a", 0, 0, 0], ["Mn", "4i", 0.3271, 0, 0.6621], ["Mn", "4i", 0.3407, 0, 0.1727], ["Ir", "2c", 0, 0, 0.5]], "relaxed_in": "r²SCAN", "starting_structure": "a calculated one from the Alexandria database"}, "ground_state": {"method": "r²SCAN", "program": "dft", "energy_above_hull_meV_per_atom": 15}, "notes_on_the_results": {"notes": ["By their coarse meshes of k-points, the list's energies can be several meV off.", "The crystal's relaxation moved far from the starting structure.", "The crystal's relaxation began in space group Cm with 6 atoms in the primitive cell, and ended within 0.03 Å of the higher symmetry of space group C2/m.", "Spins are opposed in all of the Mn2–Mn2 pairs at 2.64 Å and in all of the Mn1–Mn3 pairs at 2.67 Å. The spins form alternating (010) layers, 1.9 Å apart.", "This is the lowest state found from 47 collinear starts. The list's distances and energies, per Mn, are from rougher runs with fewer k-points, on the structure relaxed from parallel spins. With the two compared states relaxed and with the full k-points, this state lies 41 meV per Mn below the state that parallel spins led to. Some spins of a parallel start turned over by themselves, so there is no relaxed parallel state to compare with. The list leaves out further states, from −10.6 up.", "By our own fit to the orders' energies, the couplings compete. So a non-collinear order, which this search leaves out, is likely to be lower."]}}